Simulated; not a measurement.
{"material": "amorphous SiO₂/largely crystalline HfO₂ with an oxide layer of 50% Mg and 50% V, at 3.6×10¹⁴ cations/cm²", "family": "thinner and thicker dipole layers between amorphous silica and largely crystalline hafnia", "design": {"dopant": "V", "codopant": "Mg", "share": 50, "cations": 4}, "added_cations_1e14_per_cm2": {"Mg": 1.81, "V": 1.81}, "method": "Learned potentials made this structure. NEP89 quenched the two films, and PET-MAD relaxed them, and then, with every mass set to 25 u, melted the middle of the stack at 5000 K, held it at 3200 K for 4.5 ps, cooled it to 1400 K in 9 ps and then to 100 K, and relaxed it. r²SCAN at 500 eV (PAW, Γ point, dipole correction) then relaxed it for up to 12 steps, towards 0.12 eV/Å. Atoms tagged 0 stayed where the potentials put them, and those tagged 2 moved as one body. The undoped stacks' and crystalline oxides' values were calculated beforehand in the DFT code, with the same PAW files. A threshold shift is the vacuum step of a blank, which is the same stack with a layer of HfO₂, less this stack's. The blank's layer has as many cations as this one. What HSE06 adds to the blank is taken from a blank with eight. No cell was tested for whether bonds still join the silica to the hafnia.", "check_against_measurements": "At this dose the method failed its check. With La, Al and Y, mean shifts from the blank were 0.165 V off, where predicting no shift gives 0.166, though the three came out in the measured order. From the stack with no layer, which wasn't the check's zero, they were 0.05 V off. The measured values were interpolated or scaled from other doses, and the other elements and quantities are unchecked at this one. Measured with Mg alone, in other stacks: −0.2 V (Ritzenthaler et al., ICICDT 2015) and −0.5 V (Sato et al., VLSI Symposium 2008), both at unknown doses. No measured shift was compared for V.", "limits": "There is no silicon channel, gate metal or fixed charge, and the layer was put at the interface by hand. The potentials have no explicit long-range electrostatics. PET-MAD's energies favour large dipoles more than r²SCAN's do, so it probably exaggerates differences between layers. The slab's free faces can set its gap. The melt's height is fixed by an assumed volume for each oxide, which the added thickness mostly repeats.", "note": "This is one small glass. Its step scatters from glass to glass by 0.6 to 1.2 V, depending on the layer, so only the mean of many is a prediction. A state's shares are as the DFT code divides it among the atoms, and another division would give other shares.", "zero_of_the_shifts": "The blank only adds HfO₂ to HfO₂, which should shift nothing, yet its vacuum step lies 0.21 ± 0.05 V from that of the stack with no layer, for an unknown cause. So the zero of these shifts is unsure by about that much, and those from the blank were mostly more negative than the measured ones. This layer's mean shift is negative from the blank and positive from the stack with no layer, so the calculation doesn't show which way it moves a threshold.", "threshold_shift_of_all_cells_V": {"mean": -0.188, "standard_error": 0.069, "cells": 125, "mean_from_the_stack_with_no_layer": 0.022}, "r2SCAN": {"vacuum_step_hafnia_less_silica_eV": -2.5, "slab_gap_eV": 1.32, "highest_filled_state_shares": {"O": 0.94, "Si": 0.05, "Hf": 0.0, "V": 0.0, "Mg": 0.01}, "lowest_empty_state_shares": {"O": 0.27, "Si": 0.0, "Hf": 0.04, "V": 0.68, "Mg": 0.0}, "threshold_shift_V": 1.229, "largest_force_left_eV_per_angstrom": 0.114, "dopants": {"Mg": {"effective_coordination_number": 4.59, "oxygen_bond_angstrom": 2.005, "share_of_its_oxygens_on_Si": 0.73, "share_of_its_oxygens_on_Hf": 0.36}, "V": {"effective_coordination_number": 4.03, "oxygen_bond_angstrom": 1.743, "share_of_its_oxygens_on_Si": 0.12, "share_of_its_oxygens_on_Hf": 0.75}}, "Si_O_Si_bridges": 40, "oxygens_on_one_Si": 15, "O_O_bonds": 0}, "structure_from_the_learned_potentials": {"cell_angstrom": [10.5, 10.5, 28.0], "elements": "O Si O O O Si Si Si Si O O Si O O O O Si O O O O O O Si O Si O O O O O Si O O O O Si O O Si O O Si O Si Si O O O Si Si Si Si O Si Si O Si O O O Si Si O O O O O O O O O O Hf O O O Hf Hf Hf O O O Hf O O O O Hf Hf Hf Hf O Hf Hf O O O O O Hf Hf O O O Hf Hf Hf O O O O O O O Hf O O O O O O O Hf O O Hf Hf Hf O O Hf O O O O Hf O O O O O O Hf O O O O V O V O O Mg Mg", "tags": "10011101111111000001100011010111011110101011100001010001110100000111000122221112212121111111212211222121222122221112111221121212211122112211221211111111111", "positions_angstrom": [[3.812, 10.282, 10.311], [4.524, 10.298, 5.922], [1.972, 4.996, 6.468], [2.293, 1.664, 15.343], [2.683, 5.735, 10.835], [4.008, 3.119, 11.911], [3.104, 3.962, 7.039], [8.689, 5.058, 10.143], [7.442, 9.972, 12.624], [0.379, 8.243, 10.824], [7.992, 5.382, 14.138], [10.117, 8.291, 12.288], [9.733, 2.916, 13.794], [7.591, 2.465, 10.2], [4.598, 0.019, 7.56], [3.506, 0.895, 5.259], [0.924, 6.164, 6.934], [7.426, 4.479, 6.316], [9.435, 8.549, 8.632], [0.865, 4.165, 9.559], [8.611, 8.94, 12.196], [1.912, 10.171, 6.864], [0.801, 6.593, 8.503], [9.848, 1.529, 6.267], [10.029, 6.833, 12.921], [6.316, 2.515, 15.805], [3.828, 8.836, 5.698], [6.299, 10.206, 11.511], [4.62, 3.964, 6.371], [3.899, 4.508, 12.795], [7.143, 4.998, 10.664], [10.307, 7.49, 9.476], [3.237, 8.404, 8.217], [5.262, 3.164, 10.916], [5.019, 7.144, 14.442], [2.745, 6.907, 13.22], [5.076, 9.341, 10.948], [7.57, 10.186, 7.516], [8.222, 1.023, 12.516], [2.565, 8.672, 6.742], [0.445, 9.176, 13.414], [9.697, 3.078, 6.673], [8.702, 1.435, 10.801], [4.634, 8.252, 12.031], [3.979, 7.946, 13.492], [2.15, 1.126, 6.142], [9.974, 0.565, 7.58], [9.91, 5.659, 6.55], [6.497, 2.114, 6.903], [2.375, 4.481, 9.821], [7.138, 0.727, 6.332], [8.897, 1.609, 14.068], [8.919, 4.444, 7.021], [8.658, 4.427, 8.64], [4.135, 9.626, 8.845], [6.478, 3.674, 10.018], [5.43, 8.78, 9.467], [2.604, 5.494, 12.455], [6.092, 4.233, 8.518], [1.269, 4.648, 12.858], [2.488, 2.455, 7.038], [8.942, 10.105, 8.398], [6.124, 3.7, 6.974], [1.508, 7.546, 6.26], [8.492, 1.073, 5.487], [10.208, 1.701, 11.034], [8.562, 0.118, 9.88], [9.151, 6.566, 10.083], [3.309, 4.565, 8.504], [6.03, 0.002, 5.386], [0.724, 1.404, 5.41], [2.735, 3.151, 10.871], [3.576, 2.743, 20.923], [5.326, 3.86, 21.204], [0.079, 5.27, 20.722], [5.319, 5.231, 22.673], [1.842, 4.026, 19.084], [7.032, 4.923, 18.444], [7.066, 1.183, 18.654], [7.079, 1.277, 22.314], [7.076, 0.02, 20.732], [0.313, 3.881, 16.884], [1.825, 10.481, 22.686], [5.511, 8.465, 17.423], [7.073, 7.994, 20.915], [5.152, 9.277, 19.168], [1.881, 9.289, 19.069], [1.591, 6.471, 18.233], [9.716, 4.93, 13.276], [2.212, 8.19, 17.336], [0.109, 5.015, 18.479], [1.947, 2.824, 16.89], [3.564, 5.271, 20.722], [3.82, 0.8, 14.516], [8.83, 3.859, 21.207], [8.823, 5.234, 22.674], [5.174, 1.362, 15.836], [5.252, 4.418, 19.102], [8.831, 10.481, 22.684], [5.326, 10.482, 22.687], [5.324, 9.112, 21.214], [3.446, 5.277, 18.518], [3.573, 0.019, 20.73], [4.011, 7.077, 17.638], [0.078, 2.744, 20.925], [3.57, 6.522, 22.308], [1.826, 3.861, 21.211], [3.682, 0.298, 18.712], [0.078, 0.021, 20.726], [0.072, 7.995, 20.918], [5.33, 2.424, 22.734], [1.818, 7.674, 22.737], [8.814, 4.163, 19.09], [9.265, 6.325, 17.53], [9.094, 1.244, 18.6], [3.577, 1.274, 22.314], [1.894, 1.348, 18.324], [9.513, 0.339, 14.849], [7.158, 8.068, 16.294], [1.829, 2.424, 22.741], [5.324, 7.671, 22.736], [9.226, 8.944, 18.648], [6.782, 9.807, 14.032], [7.071, 6.524, 22.303], [7.584, 1.874, 15.001], [7.069, 5.27, 20.718], [6.221, 5.588, 14.835], [8.824, 9.112, 21.21], [0.078, 1.273, 22.314], [1.386, 7.848, 15.549], [9.44, 4.356, 11.412], [0.16, 0.112, 18.569], [7.08, 2.745, 20.92], [8.82, 7.674, 22.735], [6.407, 5.577, 16.744], [5.107, 1.548, 18.94], [1.822, 9.112, 21.211], [3.572, 7.995, 20.924], [3.384, 4.132, 16.943], [3.788, 9.595, 17.011], [1.823, 5.232, 22.684], [8.827, 2.424, 22.741], [9.374, 8.451, 15.791], [0.072, 6.526, 22.308], [7.064, 7.208, 18.564], [0.829, 9.901, 16.762], [5.703, 3.708, 14.932], [6.854, 10.263, 17.373], [8.391, 7.763, 17.595], [6.892, 2.863, 17.344], [0.254, 9.118, 15.185], [4.017, 1.819, 12.858], [3.541, 9.37, 14.132], [7.802, 9.958, 15.611], [0.671, 3.241, 11.262]]}, "structure_after_r2SCAN": {"cell_angstrom": [10.5, 10.5, 28.0], "elements": "O Si O O O Si Si Si Si O O Si O O O O Si O O O O O O Si O Si O O O O O Si O O O O Si O O Si O O Si O Si Si O O O Si Si Si Si O Si Si O Si O O O Si Si O O O O O O O O O O Hf O O O Hf Hf Hf O O O Hf O O O O Hf Hf Hf Hf O Hf Hf O O O O O Hf Hf O O O Hf Hf Hf O O O O O O O Hf O O O O O O O Hf O O Hf Hf Hf O O Hf O O O O Hf O O O O O O Hf O O O O V O V O O Mg Mg", "tags": "10011101111111000001100011010111011110101011100001010001110100000111000122221112212121111111212211222121222122221112111221121212211122112211221211111111111", "positions_angstrom": [[3.819, 10.247, 10.329], [4.524, 10.298, 5.922], [1.972, 4.996, 6.468], [2.206, 1.645, 15.247], [2.649, 5.792, 10.797], [4.037, 3.203, 11.889], [3.104, 3.962, 7.039], [8.712, 5.074, 10.135], [7.474, 9.968, 12.53], [0.436, 8.262, 10.762], [7.949, 5.488, 14.033], [10.144, 8.312, 12.194], [9.705, 2.959, 13.756], [7.621, 2.497, 10.201], [4.598, 0.019, 7.56], [3.506, 0.895, 5.259], [0.924, 6.164, 6.934], [7.426, 4.479, 6.316], [9.435, 8.549, 8.632], [0.852, 4.179, 9.554], [8.633, 8.933, 12.088], [1.912, 10.171, 6.864], [0.801, 6.593, 8.503], [9.848, 1.529, 6.267], [10.085, 6.878, 12.886], [6.304, 2.485, 15.624], [3.828, 8.836, 5.698], [6.324, 10.244, 11.438], [4.62, 3.964, 6.371], [3.959, 4.621, 12.753], [7.163, 5.028, 10.654], [10.322, 7.499, 9.451], [3.237, 8.404, 8.217], [5.296, 3.204, 10.917], [4.96, 7.305, 14.559], [2.785, 6.97, 13.149], [5.117, 9.33, 10.916], [7.57, 10.186, 7.516], [8.261, 1.02, 12.463], [2.565, 8.672, 6.742], [0.479, 9.262, 13.255], [9.697, 3.078, 6.673], [8.737, 1.461, 10.77], [4.778, 8.212, 12.02], [4.002, 8.009, 13.439], [2.15, 1.126, 6.142], [9.974, 0.565, 7.58], [9.91, 5.659, 6.55], [6.497, 2.114, 6.903], [2.355, 4.524, 9.8], [7.138, 0.727, 6.332], [8.932, 1.605, 13.996], [8.919, 4.444, 7.021], [8.658, 4.427, 8.64], [4.135, 9.626, 8.845], [6.508, 3.699, 10.006], [5.447, 8.778, 9.433], [2.608, 5.555, 12.413], [6.092, 4.233, 8.518], [1.298, 4.7, 12.863], [2.488, 2.455, 7.038], [8.942, 10.105, 8.398], [6.124, 3.7, 6.974], [1.508, 7.546, 6.26], [8.492, 1.073, 5.487], [10.242, 1.722, 11.013], [8.576, 0.141, 9.869], [9.18, 6.579, 10.091], [3.309, 4.565, 8.504], [6.03, 0.002, 5.386], [0.724, 1.404, 5.41], [2.749, 3.235, 10.878], [3.503, 2.681, 20.678], [5.253, 3.798, 20.959], [0.006, 5.208, 20.477], [5.246, 5.169, 22.428], [1.766, 3.96, 18.832], [6.956, 4.886, 18.181], [7.011, 1.143, 18.449], [7.006, 1.215, 22.069], [7.004, -0.042, 20.487], [0.239, 3.894, 16.638], [1.752, 10.418, 22.441], [5.44, 8.368, 17.121], [7.0, 7.932, 20.67], [5.068, 9.173, 18.904], [1.835, 9.235, 18.857], [1.511, 6.426, 18.023], [9.724, 4.985, 13.27], [2.164, 8.129, 17.131], [0.019, 4.991, 18.245], [1.86, 2.83, 16.765], [3.491, 5.209, 20.477], [3.742, 0.831, 14.42], [8.757, 3.796, 20.962], [8.75, 5.171, 22.429], [5.125, 1.378, 15.706], [5.184, 4.382, 18.865], [8.758, 10.419, 22.439], [5.254, 10.419, 22.442], [5.251, 9.049, 20.969], [3.385, 5.237, 18.282], [3.5, -0.043, 20.485], [3.937, 7.026, 17.456], [0.006, 2.682, 20.68], [3.497, 6.46, 22.063], [1.754, 3.799, 20.966], [3.647, 0.224, 18.462], [0.005, -0.041, 20.481], [-0.001, 7.933, 20.673], [5.257, 2.362, 22.488], [1.746, 7.612, 22.492], [8.74, 4.123, 18.86], [9.181, 6.25, 17.272], [9.045, 1.193, 18.362], [3.504, 1.212, 22.069], [1.841, 1.296, 18.155], [9.576, 0.347, 14.766], [7.183, 8.059, 16.103], [1.756, 2.361, 22.496], [5.251, 7.609, 22.491], [9.171, 8.89, 18.437], [6.82, 9.763, 13.934], [6.998, 6.462, 22.058], [7.592, 1.777, 14.927], [6.996, 5.208, 20.473], [6.125, 5.588, 14.587], [8.751, 9.05, 20.965], [0.005, 1.21, 22.069], [1.397, 7.802, 15.332], [9.453, 4.386, 11.423], [0.121, 0.074, 18.349], [7.007, 2.683, 20.675], [8.747, 7.612, 22.49], [6.272, 5.587, 16.498], [5.05, 1.491, 18.754], [1.749, 9.05, 20.966], [3.499, 7.932, 20.678], [3.313, 4.12, 16.7], [3.744, 9.547, 16.749], [1.75, 5.17, 22.439], [8.754, 2.362, 22.496], [9.384, 8.403, 15.577], [-0.001, 6.464, 22.062], [7.001, 7.135, 18.348], [0.821, 9.836, 16.584], [5.782, 3.668, 14.692], [6.788, 10.226, 17.19], [8.33, 7.706, 17.395], [6.839, 2.874, 17.163], [0.264, 9.089, 15.005], [4.001, 1.912, 12.834], [3.475, 9.449, 13.928], [7.848, 9.974, 15.491], [0.686, 3.268, 11.268]]}, "run_times": ["melt and quench of 2 cells with the learned potential PET-MAD, 64 runs (155 atoms): 1,816 to 5,618 s each on 4 vCPUs (AMD EPYC, Intel Xeon).", "r²SCAN relaxation, 128 runs (155 atoms): 90 to 798 s each on 16 vCPUs (AMD EPYC, Intel Xeon).", "HSE06 single point, 4 runs (155 atoms): 434 to 780 s each on 16 vCPUs (AMD EPYC)."]}